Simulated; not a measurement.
{"fragment": "SiH4", "formula": "SiH4", "covered_by": "CO*, 4 in the cell, or 3.4 a nm²", "face": "CoSi(100)", "about": "Part of a network of reactions for the thermal atomic layer deposition of CoSi on itself. The slab was cut from the crystal at rev-vdW-DF2's lattice (a = 4.419 Å), and is 7.5 Å thick, with its lowest 50% of atoms held and Co and Si outermost. In rev-vdW-DF2 it had the lowest surface energy, by only 1 to 3%, of 29 endings of 6 low-index faces that aren't polar, each in its smallest cell, at chemical potentials midway between those of the film's equilibria with its two neighbouring solids. In rev-vdW-DF2's tests of this slab with Cl, CO and an adatom, a finer k-mesh than the energies' moved an energy of adsorption by up to 0.008 eV (0.5%), a wider cell (where the site was the same) by 0.005 eV (0.3%), and more held layers by 0.01 eV (0.7%), where the percentages are of those energies' mean size. The clean slab has no moment in rev-vdW-DF2, but r²SCAN+rVV10 has a magnetic state that is 20 meV an atom lower, which isn't used.", "method": "Plane-wave PAW DFT in our DFT code. rev-vdW-DF2 made the structures and vibrations, from starts that learned potentials proposed, and r²SCAN+rVV10, optB88-vdW and RPBE are single points on those structures. optB88-vdW is close kin to rev-vdW-DF2, so their agreement shows little. RPBE has no dispersion, so it binds large fragments too weakly, to the slab and to each other. A star marks what is adsorbed. Energies are electronic, with no zero-point energy unless they say so. PET-MAD ran with D3 dispersion. The slab is Co48Si48, with its lowest 48 atoms held, in a cell of 1.17 nm² by 25 Å, with a dipole correction. Its k-mesh is 2×2 shifted for structures and 3×3 for energies, which are extrapolated from a Gaussian smearing of 0.2 eV. Each energy had a search for lower electronic states. rev-vdW-DF2's also tested for a magnet, and the other methods have spin only where it found one. In a bond or a structure the slab's atoms are marked (s) and the layer's (l), and z is from the slab's highest atom under the layer alone. Atoms count as bonded within 1.22 times the sum of their covalent radii plus 0.1 Å, and hollows of different stacking aren't told apart. Wavenumbers are with the slab held still, so by the reduced mass the stretch of a bond to one of its atoms is too low, by up to about half where that atom is much the lighter. The layer is held still too, so the stretch of a heavy atom's bond to one of its light atoms can be several times too low. The layer's copies are spectators, and whatever the equation names is added to them. Every structure has that same count, which stay whole on the slab but are arranged anew, and its energy is taken against the layer alone, as its own search arranged it, which needn't be the lowest way. What is added can squeeze the spectators into the rest of a small cell, which can cost more than on a wide face at this coverage. Only a metal atom that is added, bare or in a complex, may bond to spectators, and not if one of its ligands is their like. Any other bond to one counts as another species, and so as another step. Whether such a layer would form, or last at a process's temperature, isn't tested here.", "the_layer_alone_in_rev-vdW-DF2": {"copies_by_their_bonds": {"C to 1 Co": 4}}, "known_errors": ["Against 9 binding energies of H, O and small molecules on Ru, Rh and Ir, derived from measurements, the mean absolute error was 0.33 eV (29% of the mean size) in rev-vdW-DF2, 0.49 (43%) in r²SCAN+rVV10, 0.33 (29%) in optB88-vdW and 0.29 (25%) in RPBE. In rev-vdW-DF2, all of them were too strong. RPBE's error is mostly that of NH₃ and two alkanes, which it binds too weakly or not at all. In rev-vdW-DF2, 7 differences between them of over 0.2 eV (0.61 on average) were 25% off, and 100% had the right sign. So rev-vdW-DF2 missed our pass mark (0.2 eV and 25%, with differences under 50% off and 85% right in sign). Trends between faces are barely tested. No measured case had a halogen, a precursor or a large ligand, or was on Mo or a compound.", "That check is of clean faces. Among spectators only two values were checked, water's binding among O on Ru and CO's barrier to burning among O on Rh (with 0.44 of a layer, against the measured 0.5), and the mean absolute error was 0.18 eV (20% of the mean size) in rev-vdW-DF2, 0.33 (37%) in r²SCAN+rVV10, 0.18 (21%) in optB88-vdW and 0.27 (30%) in RPBE. These are too few for a pass.", "A lower arrangement may exist. A fragment that is no step's reactant has seldom had such a start.", "Of 161 random states and tops on covered faces, a search twice as long from another seed found one lower by over 0.1 eV for 29 (18%), by 1.12 eV at most, and only a higher one for 25. It found one for 1 of the 2 that had none.", "In 14 random cases with no spin in the narrower cells, VASP's r²SCAN+rVV10 gave the saddles' heights over their two ends within 0.008 eV of this program's on average (1.0% of their mean size), and 0.04 eV at worst."], "search": "The learned potential PET-MAD relaxed 56 starts, and then 32 changes to the lowest. The starts brought the free molecule down onto the layer or into a hole in it, or took its poses from the clean face, so a lower form may lie behind a barrier. Some were set aside, as it broke up (13 starts). Another learned potential relaxed the lowest again. DFT relaxed 6 of the proposed structures.", "reaction": "SiH4(g) → SiH4*", "its_energy_eV": {"covered": {"rev-vdW-DF2": -1.23, "r²SCAN+rVV10": -1.51, "optB88-vdW": -1.14, "RPBE": -0.61, "range": "0.90 eV, 80% of their mean size (0.37 eV without RPBE)", "signs": "agree"}}, "entrance": "PET-MAD pressed the molecule through the layer onto the slab and lifted it off in several ways, and DFT relaxed only the highest point of the lowest one or two, with the height of its centre held and springs that keep its bonds from stretching far, which can raise it. A point whose layer then moved by over 0.8 Å is passed over, so the easiest way in may be lower. It lay 3.9 Å from the slab, and at -0.12 eV against the free molecule in rev-vdW-DF2. So no clear barrier over the gas was seen, but the potential may hide one further in.", "in_rev-vdW-DF2": {"bonded": "Si to 1 Co and 1 Si; H to 1 Co; H to 1 Si", "bonds_to_the_slab_Å": {"Si1–Co(s)": [2.23], "Si1–Si(s)": [2.53], "H4–Co(s)": [1.52], "H5–Si(s)": [1.78]}, "own_bonds_Å": {"Si1–H2": 1.49, "Si1–H3": 1.49, "Si1–H4": 1.81, "Si1–H5": 1.63}, "bader_charge_e": -0.12, "bader_charges_e": {"Si1": 2.1, "H2": -0.62, "H3": -0.62, "H4": -0.29, "H5": -0.69}, "work_function_eV": {"the_layer_alone": 5.53, "with_it": 5.34}, "wavenumbers_cm-1": "92 199 282 370 430 538 557 793 864 895 1119 1532 1813 2140 2164", "to_the_nearest_spectators_Å": ["H5–C(l) 2.77", "H5–C(l) 3.69", "H4–C(l) 4.08"], "structure_Å": "Si1 0.00 0.00 2.00; H2 -1.25 -0.32 2.74; H3 1.13 0.29 2.93; H4 -0.11 1.69 1.35; H5 0.43 -1.53 1.65; Si(s) 0.81 -1.23 -0.06; Co(s) -0.19 0.99 0.00; C(l) 3.13 -2.14 1.73; C(l) -0.04 -5.19 1.75; C(l) 3.10 4.19 1.74"}, "notes": ["So that value says nothing of the layer's effect, and isn't given."], "doubts": ["Some of these results are doubtful; see the notes after them."], "notes_on_the_results": {"doubts": ["On PET-MAD 13 of 56 starts of SiH4* broke up, so it may split where it reaches the slab, as most of those starts put it in a ready hole in the layer. Its state is only the lowest that stayed whole."]}, "run_times": ["a search for a fragment's layers with the learned potential PET-MAD (132 atoms): 5,881 s on 16 vCPUs (AMD EPYC).", "anneals by molecular dynamics, and relaxations with a learned potential, and not DFT (104 atoms): 109 s on one shared H100.", "relaxations with a learned potential, and not DFT, 2 runs (104 to 109 atoms): 1 to 2 s each on one shared H100.", "rev-vdW-DF2 relaxation of a slab in our DFT code, 10 runs (104 to 109 atoms): 64 to 526 s each on 16 vCPUs (AMD EPYC, Intel Xeon).", "rev-vdW-DF2 single point on a slab in our DFT code, with a search for lower electronic states, 6 runs (104 to 109 atoms): 33 to 1,038 s each on 16 vCPUs (AMD EPYC, Intel Xeon).", "a search for a fragment's poses with the learned potential PET-MAD (101 atoms): 378 s on 16 vCPUs (AMD EPYC).", "a search for a fragment's poses among spectators with the learned potential PET-MAD (109 atoms): 1,511 s on 16 vCPUs (Intel Xeon).", "r²SCAN+rVV10 single point on a slab in our DFT code, with a search for lower electronic states, 4 runs (104 to 109 atoms): 142 to 423 s each on 16 vCPUs (AMD EPYC, Intel Xeon).", "optB88-vdW single point on a slab in our DFT code, with a search for lower electronic states, 4 runs (104 to 109 atoms): 51 to 170 s each on 16 vCPUs (AMD EPYC, Intel Xeon).", "RPBE single point on a slab in our DFT code, with a search for lower electronic states, 4 runs (104 to 109 atoms): 47 to 72 s each on 16 vCPUs (AMD EPYC, Intel Xeon).", "rev-vdW-DF2 force constants of an adsorbate by finite differences in our DFT code (109 atoms): 1,049 s on 16 vCPUs (Intel Xeon).", "rev-vdW-DF2 relaxation with a molecule's height held in our DFT code, with the learned potential PET-MAD choosing the steps, 2 runs (109 atoms): 159 to 175 s each on 16 vCPUs (Intel Xeon)."]}